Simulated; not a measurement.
{"material": "amorphous La₀.₆Al₀.₄O₁.₅ on SiGe", "family": "amorphous insulators on silicon, germanium and other cubic channels", "design": {"channel": "SiGe", "host": "La", "guest": "Al", "share": 0.4, "nitrogen": 0}, "what": "band alignment of amorphous La₀.₆Al₀.₄O₁.₅ and SiGe(001), as the mean of 10 stacks", "method": "A stack is periodic, with two abrupt interfaces on SiGe(001), and has no native oxide, interlayer, hydrogen or fixed charge. The insulator has just enough extra anions to take the electrons of the faces' cut bonds. The channel is an unstrained, ordered cell of eight atoms, and not a random alloy. The insulator was melted and quenched between the faces by the learned potential PET-MAD, with every mass set to 25 u, under restraints that keep the channel whole, its back bonds free of anions, the anions apart and the film unpolarised. Then r²SCAN relaxed it for up to about eight steps at one k-point, with the channel's inner planes held, and lined up the two sides by the potentials at their atoms. The insulator's edges are medians over 6 cells of the glass alone, which PET-MAD quenched and r²SCAN relaxed. They are from PBE0 with 1/ε∞ of exact exchange, in one snapshot of PET-MAD's zero-point and 300 K vibrations. The channel's edges are HSE06's at r²SCAN's lattice, with the valence edge raised as spin–orbit coupling raises r²SCAN's. The code is our DFT code, but for the channel's lattice and spin–orbit shift and the glass's ε∞, which are VASP's. The optical permittivity is from r²SCAN in VASP.", "check_against_measurements": {"summary": "This method failed its check, against internal photoemission from one group on 12 channels and photoemission from seven groups on silicon. Between channels, a change in the insulator's conduction edge over the channel's valence edge was 0.68 eV off (root mean square), where 0.5 was allowed and predicting no change gives 0.70. A change of insulator was 0.69 eV off for electrons, against 0.64, and 0.87 for holes, against 0.92. Without silica, both were about twice as far off as predicting no change. Against internal photoemission, the conduction edges of insulators other than silica lay 0.5 eV too low on silicon, on average, and 0.5 eV too high on germanium. Barriers for holes were 0.7 eV too high on average, and Al₂O₃'s and HfO₂'s on silicon 0.9 to 2.3 eV too high. Nine of the alloy channels weren't compared, SiGe among them. The channel's gap, which the barrier for electrons subtracts, is unchecked, as are the density, the permittivity and the bonds.", "properties": {}}, "caveats": ["The potential feels no long-range field, and it sets where the ions near the interface end up, and so the interface's dipole. Melting eight pairs again in r²SCAN moved their mean barriers by up to 0.7 eV, and the standard errors leave that out.", "A stack has a gap if r²SCAN gives it over 0.3 eV at its one k-point. The others are averaged in, and the mean is unsound if they are the majority.", "By our own rule, a cell is partly crystallised if its cations' strongest Bragg peak is over half a perfect crystal's. Glassy ones have 0.15 to 0.4 of it, and some lie between.", "The hybrid's gaps of these glasses can miss those of real films by about 2 eV either way. Silica's is 9.9 eV against a measured 8.9 (Afanas'ev and Stesmans, 2000)."], "percent_of_stacks_with_a_gap": 60.0, "channel_gap_ev": 0.881, "values": {"electron_barrier_ev": 2.449, "hole_barrier_ev": 2.639, "insulator_gap_ev": 5.968, "density_g_cm3": 5.11, "optical_permittivity": 3.589}, "standard_errors_of_sampling": {"electron_barrier_ev": 0.13, "hole_barrier_ev": 0.13, "insulator_gap_ev": 0.063, "density_g_cm3": 0.045, "optical_permittivity": 0.035}, "standard_deviation_between_stacks_ev": 0.388, "with_the_glass_edges_from": {"r2scan": {"electron_barrier_ev": 1.822, "hole_barrier_ev": 1.455}, "hse06": {"electron_barrier_ev": 2.139, "hole_barrier_ev": 2.163}, "dielectric_dependent_pbe0_at_rest": {"electron_barrier_ev": 2.573, "hole_barrier_ev": 2.707}}, "partly_crystallised_but_counted_with_the_rest": {"stacks": "0 of 10", "cells_of_the_glass": "0 of 6"}, "definitions": "The barrier for holes is the channel's valence edge less the insulator's, and that for electrons is the insulator's conduction edge less the channel's. By our own rule, the glass's valence edge passes over one filled level for every 20 anions, which in oxides usually puts it 0.2 to 0.7 eV under the highest, and with nitrogen can put it further. Its conduction edge passes over up to as many empty levels that are spread over fewer than ten atoms.", "run_times": ["r²SCAN and HSE06 on the channel's crystal in our DFT code (8 atoms): 40 s on 16 vCPUs (AMD EPYC).", "melt, quench and vibrations of the glass with PET-MAD, 6 runs (100 atoms): 806 to 864 s each on 4 vCPUs (Intel Xeon).", "r²SCAN relaxation of the glass in our DFT code, 6 runs (100 atoms): 93 to 363 s each on 16 vCPUs (AMD EPYC, Intel Xeon).", "levels of the glass in our DFT code, once with HSE06 and twice with dielectric-dependent PBE0, 6 runs (100 atoms): 216 to 385 s each on 16 vCPUs (AMD EPYC).", "melt and quench of the insulator on the channel with PET-MAD, 10 runs (224 atoms): 585 to 1,406 s each on 16 vCPUs (AMD EPYC, Intel Xeon).", "r²SCAN relaxation of the stack in our DFT code, 10 runs (224 atoms): 235 to 624 s each on 16 vCPUs (AMD EPYC, Intel Xeon)."]}